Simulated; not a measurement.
{"series": "infrared bands: dissociative adsorption, as the site's atoms change (reaction: SiH₃Cl(g) → SiH₂Cl* + H*; crystal: Si; face: (001)-2×1; cover of the other sites: none; site: the two atoms of one dimer)", "what_changes": "the site's atoms", "about": "These values are gathered from the members' own records, and the series may have further members that aren't given here. A pair of members is compared in the methods that have both. The methods disagree on it if two put it in opposite orders, each by more than any stated margin, and it's otherwise too close to tell if one is within that margin. Signs are counted likewise. A percentage is null where the mean size is within the margin. Agreement between methods doesn't show that they're right.", "quantities": [{"quantity": "the harmonic wavenumber of the mean M–H stretch of MH₂, after the step, in cm⁻¹", "methods_and_checks": ["Plane-wave PAW DFT on slabs in VASP 6.6.1, with each method's force constants at its own minimum, for the atoms around the named group alone. In the quantity's name, M stands for an added group's central atom, A for one of the face's own atoms other than C, N, O or a chalcogen, and Hal for a halogen. A mean is over r²SCAN+rVV10's modes of that motion, by our code's assignment, whatever their phase or intensity, so neither it nor a highest mode need be where a member's band peaks. The other methods' modes are matched to those. Anharmonicity, which these values lack, lowers a stretch of H by about 4%, or more if it's hydrogen-bonded. Against 31 measured bands of groups on semiconductors, r²SCAN+rVV10's wavenumbers (with anharmonicity for stretches of H, and otherwise harmonic) are a median 0.6% off, or 12 cm⁻¹, with 12 too high. 30 are within 6%, and the worst is 7% off. Of 23 differences of 20 cm⁻¹ or more between like bands, 23 have the right sign, and their median error is 30%. That passed our marks, which were a median of 2.5%, nine in ten within 6%, four signs in five, and differences to 50%."], "members": [{"member": "at the two atoms of one dimer (bare Si and bare Ge)", "note": "Here it's the mean Si–H stretch of SiH₂ on Cl and Ge.", "r²SCAN+rVV10": 2214.0, "rev-vdW-DF2": 2137.0, "PBEsol": 2153.0}, {"member": "at the two atoms of one dimer (bare Si and bare Si)", "note": "Here it's the mean Si–H stretch of SiH₂ on Cl and Si.", "r²SCAN+rVV10": 2207.0, "rev-vdW-DF2": 2131.0, "PBEsol": 2143.0}], "agreement": {"margin": 10.0, "all methods": {"on_each_member's_sign": {"agree": 2, "disagree": 0}, "on_each_pair's_order": {"agree": 0, "disagree": 0, "too_close_to_tell": 1}}, "rev-vdW-DF2 against r²SCAN+rVV10": {"on_each_member's_sign": {"agree": 2, "disagree": 0}, "on_each_pair's_order": {"agree": 0, "disagree": 0, "too_close_to_tell": 1}, "mean_difference": -76.5, "mean_absolute_difference_as_percent_of_the_mean_size": 3.5, "mean_absolute_difference_in_changes_between_members_as_percent_of_their_mean_size": null}, "PBEsol against r²SCAN+rVV10": {"on_each_member's_sign": {"agree": 2, "disagree": 0}, "on_each_pair's_order": {"agree": 0, "disagree": 0, "too_close_to_tell": 1}, "mean_difference": -62.5, "mean_absolute_difference_as_percent_of_the_mean_size": 2.8, "mean_absolute_difference_in_changes_between_members_as_percent_of_their_mean_size": null}}}, {"quantity": "the harmonic wavenumber of the mean A–H stretch of AH, after the step, in cm⁻¹", "methods_and_checks": ["Plane-wave PAW DFT on slabs in VASP 6.6.1, with each method's force constants at its own minimum, for the atoms around the named group alone. In the quantity's name, M stands for an added group's central atom, A for one of the face's own atoms other than C, N, O or a chalcogen, and Hal for a halogen. A mean is over r²SCAN+rVV10's modes of that motion, by our code's assignment, whatever their phase or intensity, so neither it nor a highest mode need be where a member's band peaks. The other methods' modes are matched to those. Anharmonicity, which these values lack, lowers a stretch of H by about 4%, or more if it's hydrogen-bonded. Against 31 measured bands of groups on semiconductors, r²SCAN+rVV10's wavenumbers (with anharmonicity for stretches of H, and otherwise harmonic) are a median 0.6% off, or 12 cm⁻¹, with 12 too high. 30 are within 6%, and the worst is 7% off. Of 23 differences of 20 cm⁻¹ or more between like bands, 23 have the right sign, and their median error is 30%. That passed our marks, which were a median of 2.5%, nine in ten within 6%, four signs in five, and differences to 50%."], "members": [{"member": "at the two atoms of one dimer (bare Si and bare Ge)", "note": "Here it's the mean Si–H stretch of SiH on Ge and two Si.", "r²SCAN+rVV10": 2163.0, "rev-vdW-DF2": 2080.0, "PBEsol": 2094.0}, {"member": "at the two atoms of one dimer (bare Si and bare Si)", "note": "Here it's the mean Si–H stretch of SiH on three Si.", "r²SCAN+rVV10": 2158.0, "rev-vdW-DF2": 2078.0, "PBEsol": 2092.0}], "agreement": {"margin": 10.0, "all methods": {"on_each_member's_sign": {"agree": 2, "disagree": 0}, "on_each_pair's_order": {"agree": 0, "disagree": 0, "too_close_to_tell": 1}}, "rev-vdW-DF2 against r²SCAN+rVV10": {"on_each_member's_sign": {"agree": 2, "disagree": 0}, "on_each_pair's_order": {"agree": 0, "disagree": 0, "too_close_to_tell": 1}, "mean_difference": -81.5, "mean_absolute_difference_as_percent_of_the_mean_size": 3.8, "mean_absolute_difference_in_changes_between_members_as_percent_of_their_mean_size": null}, "PBEsol against r²SCAN+rVV10": {"on_each_member's_sign": {"agree": 2, "disagree": 0}, "on_each_pair's_order": {"agree": 0, "disagree": 0, "too_close_to_tell": 1}, "mean_difference": -67.5, "mean_absolute_difference_as_percent_of_the_mean_size": 3.1, "mean_absolute_difference_in_changes_between_members_as_percent_of_their_mean_size": null}}}, {"quantity": "the harmonic wavenumber of the mean scissor of MH₂, after the step, in cm⁻¹", "methods_and_checks": ["Plane-wave PAW DFT on slabs in VASP 6.6.1, with each method's force constants at its own minimum, for the atoms around the named group alone. In the quantity's name, M stands for an added group's central atom, A for one of the face's own atoms other than C, N, O or a chalcogen, and Hal for a halogen. A mean is over r²SCAN+rVV10's modes of that motion, by our code's assignment, whatever their phase or intensity, so neither it nor a highest mode need be where a member's band peaks. The other methods' modes are matched to those. Anharmonicity, which these values lack, lowers a stretch of H by about 4%, or more if it's hydrogen-bonded. Against 31 measured bands of groups on semiconductors, r²SCAN+rVV10's wavenumbers (with anharmonicity for stretches of H, and otherwise harmonic) are a median 0.6% off, or 12 cm⁻¹, with 12 too high. 30 are within 6%, and the worst is 7% off. Of 23 differences of 20 cm⁻¹ or more between like bands, 23 have the right sign, and their median error is 30%. That passed our marks, which were a median of 2.5%, nine in ten within 6%, four signs in five, and differences to 50%."], "members": [{"member": "at the two atoms of one dimer (bare Si and bare Ge)", "note": "Here it's the mean scissor of SiH₂ on Cl and Ge.", "r²SCAN+rVV10": 927.0, "rev-vdW-DF2": 894.0, "PBEsol": 878.0}, {"member": "at the two atoms of one dimer (bare Si and bare Si)", "note": "Here it's the mean scissor of SiH₂ on Cl and Si.", "r²SCAN+rVV10": 929.0, "rev-vdW-DF2": 895.0, "PBEsol": 878.0}], "agreement": {"margin": 10.0, "all methods": {"on_each_member's_sign": {"agree": 2, "disagree": 0}, "on_each_pair's_order": {"agree": 0, "disagree": 0, "too_close_to_tell": 1}}, "rev-vdW-DF2 against r²SCAN+rVV10": {"on_each_member's_sign": {"agree": 2, "disagree": 0}, "on_each_pair's_order": {"agree": 0, "disagree": 0, "too_close_to_tell": 1}, "mean_difference": -33.5, "mean_absolute_difference_as_percent_of_the_mean_size": 3.6, "mean_absolute_difference_in_changes_between_members_as_percent_of_their_mean_size": null}, "PBEsol against r²SCAN+rVV10": {"on_each_member's_sign": {"agree": 2, "disagree": 0}, "on_each_pair's_order": {"agree": 0, "disagree": 0, "too_close_to_tell": 1}, "mean_difference": -50.0, "mean_absolute_difference_as_percent_of_the_mean_size": 5.4, "mean_absolute_difference_in_changes_between_members_as_percent_of_their_mean_size": null}}}, {"quantity": "the harmonic wavenumber of the highest heavy-atom stretch of Hal on M, after the step, in cm⁻¹", "methods_and_checks": ["Plane-wave PAW DFT on slabs in VASP 6.6.1, with each method's force constants at its own minimum, for the atoms around the named group alone. In the quantity's name, M stands for an added group's central atom, A for one of the face's own atoms other than C, N, O or a chalcogen, and Hal for a halogen. A mean is over r²SCAN+rVV10's modes of that motion, by our code's assignment, whatever their phase or intensity, so neither it nor a highest mode need be where a member's band peaks. The other methods' modes are matched to those. Anharmonicity, which these values lack, lowers a stretch of H by about 4%, or more if it's hydrogen-bonded. Against 31 measured bands of groups on semiconductors, r²SCAN+rVV10's wavenumbers (with anharmonicity for stretches of H, and otherwise harmonic) are a median 0.6% off, or 12 cm⁻¹, with 12 too high. 30 are within 6%, and the worst is 7% off. Of 23 differences of 20 cm⁻¹ or more between like bands, 23 have the right sign, and their median error is 30%. That passed our marks, which were a median of 2.5%, nine in ten within 6%, four signs in five, and differences to 50%."], "members": [{"member": "at the two atoms of one dimer (bare Si and bare Ge)", "note": "Here it's the highest heavy-atom stretch of Cl on Si.", "r²SCAN+rVV10": 522.0, "rev-vdW-DF2": 495.0, "PBEsol": 510.0}, {"member": "at the two atoms of one dimer (bare Si and bare Si)", "note": "Here it's the highest heavy-atom stretch of Cl on Si.", "r²SCAN+rVV10": 526.0, "rev-vdW-DF2": 498.0, "PBEsol": 512.0}], "agreement": {"margin": 10.0, "all methods": {"on_each_member's_sign": {"agree": 2, "disagree": 0}, "on_each_pair's_order": {"agree": 0, "disagree": 0, "too_close_to_tell": 1}}, "rev-vdW-DF2 against r²SCAN+rVV10": {"on_each_member's_sign": {"agree": 2, "disagree": 0}, "on_each_pair's_order": {"agree": 0, "disagree": 0, "too_close_to_tell": 1}, "mean_difference": -27.5, "mean_absolute_difference_as_percent_of_the_mean_size": 5.2, "mean_absolute_difference_in_changes_between_members_as_percent_of_their_mean_size": null}, "PBEsol against r²SCAN+rVV10": {"on_each_member's_sign": {"agree": 2, "disagree": 0}, "on_each_pair's_order": {"agree": 0, "disagree": 0, "too_close_to_tell": 1}, "mean_difference": -13.0, "mean_absolute_difference_as_percent_of_the_mean_size": 2.5, "mean_absolute_difference_in_changes_between_members_as_percent_of_their_mean_size": null}}}]}